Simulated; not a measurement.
{"formula": "KSrB5O9", "space_group": "P2_1/c", "property": "refractive index and optical absorption", "method": {"name": "r²SCAN by independent particles, moved to HSE06's gap, without excitons, local fields, phonons or spin–orbit coupling", "program": "dft", "known_error": "In our tests on 54 crystals with direct gaps over 1.2 eV, it missed the refractive index measured below the gap by 3% on average, while Abbe numbers were about a quarter too high, and absorption near the edge was often only half the measured."}, "notes": ["The onsets share the error of HSE06's gap. In our tests on 19 crystals other than halides to which it gave over 6 eV, HSE06 missed the measured gap, mostly an edge of absorption, by 0.65 eV on average, and was usually too narrow.", "The remaining notes are on the crystal's structure and ground state.", "The gap in r²SCAN is typically 20 to 30% too narrow, by our tests."], "values": {"refractive_index_at_long_wavelengths": 1.57, "electronic_permittivity": 2.46, "refractive_index_at_589_nm": 1.58, "refractive_index_at_589_nm_by_polarisation": {"along b": 1.55, "at 35° from c": 1.59, "at 38° from a": 1.59}, "birefringence_at_long_wavelengths": 0.038, "birefringence_at_589_nm": 0.039, "abbe_number": 81, "onset_of_direct_absorption_at_1_per_μm_eV": 7.66, "onset_above_band_gap_eV": 0.72, "onset_of_direct_absorption_at_10_per_μm_eV": 8.51, "direct_absorption_at_589_nm_per_μm": 0, "efficiency_of_an_ideal_solar_cell_0.5_μm_thick_by_direct_absorption_percent": 0.0}, "structure": {"cell": {"a": 6.677, "b": 7.956, "c": 14.246, "beta": 93.11}, "sites": [["K", "4e", 0.0004, 0.1538, 0.399], ["Sr", "4e", 0.4221, 0.5155, 0.739], ["B", "4e", 0.0356, 0.2161, 0.6724], ["B", "4e", 0.1177, 0.5057, 0.3067], ["B", "4e", 0.3086, 0.723, 0.3966], ["B", "4e", 0.331, 0.1952, 0.5644], ["B", "4e", 0.4388, 0.713, 0.062], ["O", "4e", 0.055, 0.0998, 0.1962], ["O", "4e", 0.1372, 0.1774, 0.5857], ["O", "4e", 0.1414, 0.1326, 0.7525], ["O", "4e", 0.1725, 0.6671, 0.8412], ["O", "4e", 0.2802, 0.548, 0.3644], ["O", "4e", 0.2915, 0.7355, 0.497], ["O", "4e", 0.373, 0.1709, 0.4718], ["O", "4e", 0.4086, 0.7016, 0.1537], ["O", "4e", 0.4807, 0.2351, 0.6304]], "relaxed_in": "r²SCAN", "starting_structure": "a measured one from the Crystallography Open Database"}, "ground_state": {"method": "r²SCAN", "program": "dft", "energy_above_hull_meV_per_atom": 0, "magnetic_order": "none"}, "notes_on_the_results": {"notes": ["Every transition is moved up by 1.16 eV, which makes the least direct gap 7.00 eV, as in HSE06. The band gap in HSE06 is 6.94 eV, and without phonons nothing is absorbed between the two.", "The transition across r²SCAN's least direct gap, at Γ, is weak: its Kane energy 2|p|²/m is 0.12 eV, as a mean over polarisations. The first transition at that point whose mean Kane energy is 1 eV or more lies 1.51 eV higher.", "Direct absorption that is under 1 per μm, but can still matter in a thick piece, begins at the least direct gap of 7.00 eV.", "Some polarisation reaches 1 per μm at 7.50 eV, and at 7.89 eV all of them do, a spread of 0.39 eV. The first polarisation lies along a and the last along c, 89° apart.", "Up to 14 eV, the mean ε₂, smoothed by 0.1 eV, has peaks of 2.0 at 9.8 eV, 2.3 at 11.2 eV and 2.2 at 12.6 eV."]}, "run_times": {"this_property": ["HSE06 single point with band energies (64 atoms, 8 k-points, bands at 4 k-points): 26 s on 32 vCPUs (AMD EPYC).", "r²SCAN single point with independent-particle optics (64 atoms, 24 k-points, 12-point k-mesh for the optics, 378 bands, k·p interpolation between the k-points): 67 s on 16 vCPUs (AMD EPYC).", "r²SCAN single point with independent-particle optics (64 atoms, 24 k-points, 1 k-point for the optics, 140 empty bands): 31 s on 16 vCPUs (AMD EPYC).", "Together these used 40 vCPU-minutes."]}}